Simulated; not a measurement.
{"formula": "Cu3(P2O7)2", "space_group": "P2_1/c", "property": "electric field gradients and quadrupole couplings", "method": {"name": "r²SCAN", "program": "dft", "known_error": "In our tests on 74 crystals, none a known magnet or with a U, 83 quadrupole couplings lay typically 10% from the measured ones, but small ones can be far off, and in four salts with nearly degenerate d orbitals Fe's Mössbauer splittings were mostly 1.6 to 3 times too large."}, "notes": ["The gradients are for atoms at rest. Vzz is the tensor's principal value of largest size. A coupling is the size of eQVzz/h, for the isotope's tabulated quadrupole moment Q (Stone, IAEA, INDC(NDS)-0833, 2021). A site's number counts its element's sites in the structure's order.", "The gradients are those of the magnetic state, whose order, uneven filling of the orbitals or slight distortion can give a site a gradient or an asymmetry that the structure's symmetry forbids. Where it makes a site's atoms differ, the largest is given. An NQR line leaves out the hyperfine field of that order, which would split it.", "The remaining notes are on the crystal's structure and ground state.", "Without a U, r²SCAN can turn an insulating oxide or halide with moments into a metal.", "r²SCAN can give a metal moments that are too large, or that the real one lacks, and can choose the wrong order."], "caution": "Some of these results are doubtful; see the notes after them.", "structure": {"cell": {"a": 6.977, "b": 8.492, "c": 9.278, "beta": 110.31}, "sites": [["Cu", "2a", 0, 0, 0], ["Cu", "4e", 0.1938, 0.1326, 0.5139], ["P", "4e", 0.08, 0.7279, 0.7986], ["P", "4e", 0.3921, 0.5, 0.7923], ["O", "4e", 0.0046, 0.1108, 0.6139], ["O", "4e", 0.0225, 0.2171, 0.8795], ["O", "4e", 0.0922, 0.606, 0.3533], ["O", "4e", 0.2855, 0.0432, 0.1257], ["O", "4e", 0.3053, 0.6654, 0.8269], ["O", "4e", 0.3622, 0.1258, 0.4011], ["O", "4e", 0.3808, 0.027, 0.6774]], "relaxed_in": "r²SCAN", "starting_structure": "a calculated one from the Alexandria database"}, "values": {"sites": {"Cu1": {"Vzz_1e21_V_per_m2": -5.04, "asymmetry": 0.41, "Vzz_axis": "at 84° to its shortest bond (to O)", "isotope": "63Cu", "quadrupole_coupling_size_MHz": 26.8, "highest_NQR_line_MHz": 13.8}, "Cu2": {"Vzz_1e21_V_per_m2": -17.8, "asymmetry": 0.01, "Vzz_axis": "at 86° to its shortest bond (to O)", "isotope": "63Cu", "quadrupole_coupling_size_MHz": 94.7, "highest_NQR_line_MHz": 47.3}, "P1": {"Vzz_1e21_V_per_m2": 4.65, "asymmetry": 0.42}, "P2": {"Vzz_1e21_V_per_m2": 5.73, "asymmetry": 0.38}, "O1": {"Vzz_1e21_V_per_m2": 10.2, "asymmetry": 0.99, "isotope": "17O", "quadrupole_coupling_size_MHz": 6.34, "highest_NQR_line_MHz": 1.68}, "O2": {"Vzz_1e21_V_per_m2": -12.3, "asymmetry": 0.52, "isotope": "17O", "quadrupole_coupling_size_MHz": 7.63, "highest_NQR_line_MHz": 2.18}, "O3": {"Vzz_1e21_V_per_m2": 9.7, "asymmetry": 0.31, "isotope": "17O", "quadrupole_coupling_size_MHz": 6.0, "highest_NQR_line_MHz": 1.77}, "O4": {"Vzz_1e21_V_per_m2": 9.47, "asymmetry": 0.68, "isotope": "17O", "quadrupole_coupling_size_MHz": 5.86, "highest_NQR_line_MHz": 1.64}, "O5": {"Vzz_1e21_V_per_m2": 13.3, "asymmetry": 0.52, "isotope": "17O", "quadrupole_coupling_size_MHz": 8.26, "highest_NQR_line_MHz": 2.36}, "O6": {"Vzz_1e21_V_per_m2": 12.4, "asymmetry": 0.71, "isotope": "17O", "quadrupole_coupling_size_MHz": 7.67, "highest_NQR_line_MHz": 2.13}, "O7": {"Vzz_1e21_V_per_m2": 11.6, "asymmetry": 0.6, "isotope": "17O", "quadrupole_coupling_size_MHz": 7.21, "highest_NQR_line_MHz": 2.04}}}, "ground_state": {"method": "r²SCAN", "program": "dft", "energy_above_hull_meV_per_atom": 57, "magnetic_order": "ferromagnetic"}, "notes_on_the_results": {"notes": ["By Löwdin's projections, Cu1's d orbitals hold 9.05 electrons, and dxy + dx²−y² − (dxz + dyz)/2 − dz² is −0.30, with z along the axis of Vzz; Cu2's d orbitals hold 9.14 electrons, and dxy + dx²−y² − (dxz + dyz)/2 − dz² is −0.73, with z along the axis of Vzz. These counts move charge from anions to cations, so they compare only between sites with like neighbours, and to about 0.03 electron. A positive imbalance makes Vzz more positive, but uneven p orbitals, which aren't counted, often outweigh it.", "At P1, P2, O1, O2, O3, O4, O5, O6 and O7, a coarser mesh of k-points may change the gradient by up to a quarter, or by 0.04 × 10²¹ V/m² where it is small.", "Where the asymmetry is near 1, Vzz's sign and axis say little.", "The remaining notes are on the crystal's structure and ground state.", "Learned potentials relaxed some other structures of this formula and put them higher, and DFT didn't calculate them, so one may still be lower."]}, "run_times": {"this_property": ["r²SCAN single point with electric field gradients, 2 runs (42 atoms, spin-polarised): 4.1 min (120 k-points) and 7.7 min (192 k-points) on 16 vCPUs (Intel Xeon).", "r²SCAN single point (42 atoms, 180 k-points, spin-polarised): 4.3 min on 16 vCPUs (Intel Xeon).", "Together these used 4.3 vCPU-hours."]}}